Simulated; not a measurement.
{"formula": "LaCu2Si2", "space_group": "I4/mmm", "property": "relaxed structure and formation energy", "method": {"name": "r²SCAN", "program": "dft", "known_error": "On alloys and other crystals with few anions or none in our tests, it missed measured formation enthalpies by 0.05 eV per atom and volumes by 1.5% on average."}, "notes": ["A learned potential took the relaxation's first steps, and DFT finished it. No distortion of lower symmetry was looked for, except any that an order of spins or orbitals brings, so the crystal may be unstable against one.", "The hull is built from a list of measured and predicted phases of these elements, in the same method. Most of those were relaxed by a learned potential and then loosely by DFT, which in a few left the potential's cell as it was.", "In our tests the cohesive energies of 22 transition metals missed by 0.4 eV per atom on average, and a compound carries its elements' errors in proportion.", "The states at the Fermi level are averaged over about 0.1 eV.", "The formation energy is relative to double hcp La, fcc Cu and diamond Si."], "caution": "Some of these results are doubtful; see the notes after them.", "values": {"formation_energy_eV_per_atom": -0.615, "energy_above_hull_meV_per_atom": 0, "cohesive_energy_eV_per_atom": 4.83, "band_gap_eV": 0.0, "states_at_fermi_level_per_eV_per_atom": 0.28, "unenhanced_sommerfeld_coefficient_mJ_per_K2_per_mol_of_atoms": 0.66, "density_g_per_cm3": 6.28, "volume_Å3_per_atom": 17.03, "magnetic_order": "none", "dimensions_of_bonding": 3, "is_polar": false, "nearest_neighbours_Å": {"Cu–Si": 2.42, "La–Si": 3.18}, "neighbours": {"La": "8 Si at 3.18 Å and 8 Cu at 3.23 Å [2 more Si at 3.72 Å]", "Cu": "4 Si at 2.42 Å, 4 Cu at 2.94 Å and 4 La at 3.23 Å", "Si": "4 Cu at 2.42 Å, 1 Si at 2.44 Å and 4 La at 3.18 Å [1 more La at 3.72 Å]"}, "lowest_mixture_of_other_formulas": [{"formula": "LaCu9Si4", "space_group": "I4/mcm", "share_of_atoms": 0.467, "formation_energy_eV_per_atom": -0.306, "structure_is_by_analogy": true}, {"formula": "La2CuSi3", "space_group": "Fmmm", "share_of_atoms": 0.4, "formation_energy_eV_per_atom": -0.811, "structure_is_from": "Alexandria"}, {"formula": "LaCuSi2", "space_group": "Cmcm", "share_of_atoms": 0.133, "formation_energy_eV_per_atom": -0.658, "structure_is_by_analogy": true}], "energy_above_that_mixture_meV_per_atom": -60}, "measured": ["Measured: Sommerfeld coefficient 0.8 mJ/(K²·mol of atoms) (ThCr2Si2 type, approximate).", "Measured: band gap 0 eV (ThCr2Si2 type, a metal, no gap)."], "structure": {"cell": {"a": 4.153, "c": 9.874}, "sites": [["La", "2a", 0, 0, 0], ["Cu", "4d", 0, 0.5, 0.25], ["Si", "4e", 0, 0, 0.3765]], "relaxed_in": "r²SCAN", "before_relaxation": {"source": "a calculated one from the Materials Project", "space_group": "I4/mmm", "cell": {"a": 4.143, "c": 9.89}, "sites": [["La", "2a", 0, 0, 0], ["Cu", "4d", 0, 0.5, 0.25], ["Si", "4e", 0, 0, 0.3766]]}}, "notes_on_the_results": {"notes": ["Learned potentials relaxed some other structures of this formula and put them higher, and DFT didn't calculate them, so one may still be lower. The nearest is in space group P4/nmm, and is estimated to lie about 50 meV per atom higher.", "The relaxed crystal is itself among the listed phases, one from the Materials Project, and the Materials Project or the COD lists a sample in its space group.", "No lower state came from starting with parallel spins."]}, "run_times": {"relaxation_and_ground_state": ["The learned potential PET-MAD, first guess at the structure, which DFT may not use (5 atoms): 11 s on 4 vCPUs (AMD EPYC).", "r²SCAN single point, 5 runs (5 atoms): from 3 s (400 k-points, light settings) to 20 s (400 k-points, spin-polarised, light settings) on 4 vCPUs, summing to 43 s.", "r²SCAN relaxation (5 atoms, 512 k-points, 5 steps): 16 s on 4 vCPUs (Intel Xeon 6975P-C).", "r²SCAN single point with band energies (5 atoms, 512 k-points, bands at 284 k-points): 9 s on 4 vCPUs (Intel Xeon 6975P-C).", "Together these used 5.3 vCPU-minutes."]}}